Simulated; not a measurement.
{"formula": "Sc6Zr2O", "space_group": "C2/m", "property": "orbital make-up of the electronic states", "method": {"name": "r²SCAN, with Löwdin's projections of the states", "program": "our DFT code", "known_error": "In our tests on 61 crystals, our DFT code and VASP agreed within 0.05 eV on a centre and 1 point on a share nine times in ten, but another choice of orbitals often changes a share by 10 to 60% of itself, and typically moves a centre by 0.1 eV, or by 0.3 for an early metal's d and 0.7 for a metal's p."}, "notes": ["Our DFT code projects the states on free atoms' orbitals, made orthogonal by Löwdin's method, and our own script averages over energy, so counts and shares are approximate.", "A shell's centre is the mean energy of the middle 80% of its filled states, over all its element's atoms, and its marks are the means around their 10% and 90% points. Its count includes its share of the bonds, so a formally empty shell has one too.", "What a shell has below the lowest energy that is counted, as in the 2s bands of N, O and F, is left out, so its count can be short.", "Energies are from the Fermi level, and states are counted down to −12 eV. A shell may have gaps between its marks, so its centre is a mean and needn't be a level. Weight in a distant band can pull a mark far out, and the centre too.", "Densities of states are of both spins, and are converged to about 5%, except beside narrow peaks and in dips. Those at the Fermi level are averaged over about 0.1 eV, so beside a steep edge they take in its tail.", "The rest of the states lies in shells that aren't named, such as most elements' outer s, or in no orbital, as between the atoms. Most metals' empty p shells aren't projected on, so their neighbours' counts and shares take in part of that weight.", "The d shell of Sc is wide enough to take in part of the neighbours' states, so its weight in the filled states and at the Fermi level can be too high."], "caution": "The crystal's structure or ground state is in some doubt; see the notes after the results.", "values": {"filled_shells": {"Sc 3d": {"electrons_per_atom": 1.8, "centre_eV": -0.92, "lower_mark_eV": -3.6, "upper_mark_eV": -0.2}, "Zr 4d": {"electrons_per_atom": 3.1, "centre_eV": -1.02, "lower_mark_eV": -2.0, "upper_mark_eV": -0.2}, "O 2p": {"electrons_per_atom": 5.0, "centre_eV": -6.34, "lower_mark_eV": -6.7, "upper_mark_eV": -5.4}}, "states_at_the_fermi_level_per_eV_per_atom": 1.09, "mean_states_per_eV_per_atom_in_ranges_from_the_fermi_level": {"−1.5 to 0 eV": 1.16, "−0.3 to 0 eV": 1.28, "0 to 0.3 eV": 0.91, "0 to 1.5 eV": 1.0}, "shares_at_the_fermi_level_percent": {"Sc 3d": 63, "Zr 4d": 20, "the rest": 17}, "states_at_the_fermi_level_per_eV_per_atom_of_its_element": {"Sc 3d": 1.02, "Zr 4d": 0.97, "O 2p": 0.029}}, "structure": {"cell": {"a": 11.775, "b": 3.207, "c": 10.168, "beta": 90.94}, "sites": [["Sc", "4i", 0.1676, 0, 0.1257], ["Sc", "4i", 0.4378, 0, 0.6221], ["Sc", "4i", 0.4341, 0, 0.1256], ["Zr", "4i", 0.1765, 0, 0.6227], ["O", "2a", 0, 0, 0]], "relaxed_in": "r²SCAN", "starting_structure": "a calculated one from the Alexandria database"}, "ground_state": {"method": "r²SCAN", "program": "our DFT code", "energy_above_hull_meV_per_atom": 59, "magnetic_order": "antiferromagnetic"}, "notes_on_the_results": {"notes": ["Within 1.5 eV of the Fermi level the density of states, per eV and atom and averaged over about 0.1 eV, is highest (1.60) at the upper end of that range. Within 1.5 eV of the Fermi level it is lowest (0.76) at the lower end of that range.", "The remaining notes are on the crystal's structure and ground state.", "DFT often gives a metal weak moments that the real one lacks, so this one's may not be real."]}, "run_times": {"this_property": ["Our DFT code, r²SCAN single point with density of states (18 atoms, 484 k-points, 3,087-point k-mesh for the density of states, spin-polarised): 6.3 min on 16 vCPUs (AMD EPYC).", "Our DFT code, r²SCAN single point with density of states (18 atoms, 1,734 k-points, 3,087-point k-mesh for the density of states, spin-polarised): 7.5 min on 32 vCPUs (AMD EPYC).", "Together these used 5.7 vCPU-hours."]}}